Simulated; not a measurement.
{"formula": "PdCr2Se4", "space_group": "Fd-3m", "property": "magnetic moments under pressure", "method": {"name": "r²SCAN, from cells of slightly less and more volume with the shape and atoms relaxed, at 0 K", "program": "dft", "known_error": "In our tests of r²SCAN on three strongly magnetic metals, the net moment's fall with pressure was within 12% of the measured one in two of them, but three times too small in YFe₂, and in 29 crystals whose d ln m/d ln V was 1 or more, another meta-GGA found no magnetic order in half, and typically differed by a factor of two in the rest."}, "notes": ["The remaining notes are on the crystal's structure and ground state.", "Without a U, r²SCAN can turn an insulating sulfide or selenide with moments into a metal, as r²SCAN did GaV₄S₈ in our tests, though most such metals had no gap in HSE06 either.", "r²SCAN can give a metal moments that are too large, or that the real one lacks, and can choose the wrong order."], "structure": {"origin_choice": 2, "cell": {"a": 10.507}, "sites": [["Pd", "8a", 0.125, 0.125, 0.125], ["Cr", "16d", 0.5, 0.5, 0.5], ["Se", "32e", 0.2606, 0.2606, 0.2606]], "relaxed_in": "r²SCAN", "starting_structure": "a calculated one from the Alexandria database"}, "values": {"log_moment_slope_with_log_volume": 0.67, "hydrostatic_bulk_modulus_GPa": 81.4}, "ground_state": {"method": "r²SCAN", "program": "dft", "energy_above_hull_meV_per_atom": 72, "magnetic_order": "ferrimagnetic"}, "notes_on_the_results": {"notes": ["With 2% less and more volume (steps of 0.02 in ln V), and the shape and atoms relaxed, in the same magnetic order, the pressure changes by +1.70 and −1.55 GPa, which is a bulk modulus of 81.4 GPa.", "The integral of the spin density's size, which is 1.08 μB per atom, changes by −1.34% when squeezed and by +1.35% when stretched, so d ln m/d ln V is 0.67. The net moment changes by −0.018 and +0.015 μB per formula unit."]}, "run_times": {"this_property": ["r²SCAN relaxation in a fixed cell, 3 runs (14 atoms, 7×7×7 k-mesh, spin-polarised): from 11 s (2 steps) to 28 s (3 steps) on 16 vCPUs, summing to 64 s."]}}